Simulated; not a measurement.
{"formula": "La2Zr2O7", "space_group": "Fd-3m", "property": "surface energy and band edges", "of": {"face": "(3 3 1)", "terminations": ["O, with La3ZrO4 at 0.31 Å beneath it as cut", "O, with 2 O at 0.19 Å beneath it as cut"]}, "method": {"name": "r²SCAN on a slab", "program": "dft"}, "notes": ["The cut parts a slightly buckled plane of atoms, and a face that ends in the whole plane can have very different values.", "The cut breaks 11.0 La–O (2.34 to 2.64 Å) and 7.1 Zr–O (2.11 Å) bonds per nm², for the two new faces together.", "The slab's two sides differ, so its energy and stress are their means, and any pair of numbers is in the order of the terminations.", "The slab is bare and stoichiometric. A learned potential (PET-OMat) chose its cut.", "The remaining notes are on the crystal's structure and ground state.", "The gap in r²SCAN is typically 20 to 30% too narrow, by our tests."], "caution": "Some of these results are doubtful; see the notes after them.", "structure": {"origin_choice": 2, "cell": {"a": 10.814}, "sites": [["La", "16c", 0, 0, 0], ["Zr", "16d", 0.5, 0.5, 0.5], ["O", "8a", 0.125, 0.125, 0.125], ["O", "48f", 0.4184, 0.125, 0.125]], "relaxed_in": "r²SCAN", "starting_structure": "a measured one from the Crystallography Open Database", "slab": {"atoms": 176, "thickness_A": 19.8, "surface_cell": {"a": 7.65, "b": 17.1, "gamma": 77.1}}}, "values": {"mean_surface_energy_J_per_m2": null, "ionisation_energy_eV": null, "electron_affinity_eV": null}, "ground_state": {"method": "r²SCAN", "program": "dft", "energy_above_hull_meV_per_atom": 0, "magnetic_order": "none"}, "notes_on_the_results": {"notes": ["As cut, the slab has an electric field inside, from a polar cut or from charge that passes between its sides, and it wasn't relaxed. Another termination of this face needn't have one. Such a field tilts a slab's levels, and makes its energy depend on its thickness. So its figures are unreliable, and none is given as a value.", "The remaining notes are on the crystal's structure and ground state.", "Learned potentials relaxed some other structures of this formula and put them higher, and DFT didn't calculate them, so one may still be lower."], "on_the_method": {"known_error": "None applies, since it gives no value."}}, "run_times": {"this_property": ["The learned potential PET-OMat, first guess at the structure, which DFT may not use (22 atoms): 8 s on 4 vCPUs (AMD EPYC).", "The learned potential PET-OMat, screening and relaxations of candidate slabs, 7 runs: from 75 s (at most 128 atoms, 1 face) to 5.2 min (at most 200 atoms, 1 face) on 16 vCPUs, summing to 18 min.", "r²SCAN single point, 23 runs: from 14 s (22 atoms, 66 k-points) to 77 min (176 atoms, 6 k-points, cell with vacuum) on 16 vCPUs, summing to 4.3 h.", "r²SCAN single point, 6 runs (22 atoms): from 7 s (36 k-points) to 28 s (90 k-points) on 4 vCPUs (AMD EPYC), summing to 94 s.", "r²SCAN single point, 8 runs (cell with vacuum): from 29 min (132 atoms, 40 k-points) to 2.8 h (176 atoms, 32 k-points) on 32 vCPUs (AMD EPYC), summing to 7.7 h.", "r²SCAN relaxation in a fixed cell, 2 runs (3 k-points, cell with vacuum): 12 min (110 atoms, 6 steps) and 52 min (176 atoms, 9 steps) on 16 vCPUs (AMD EPYC).", "r²SCAN single point with band energies (176 atoms, 6 k-points, bands at 10 k-points, cell with vacuum): 36 min on 16 vCPUs (AMD EPYC).", "r²SCAN single point with band energies, 2 runs (22 atoms, bands at 1 k-point): 3 s (16 k-points) and 6 s (3×3×3 k-mesh) on 4 vCPUs (AMD EPYC).", "HSE06 single point (22 atoms, 16 k-points): 33 s on 16 vCPUs (Intel Xeon).", "HSE06 single point (110 atoms, 2 k-points, cell with vacuum): 96 min on 32 vCPUs (Intel Xeon).", "Together these used 400 vCPU-hours.", "These runs were for 11 cuts of its faces together."]}}